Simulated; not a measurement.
{"step": "RhCp(CO)2* + O* → RhCp(CO)* + CO2*", "covered_by": "O*, 14 in the cell, or 7.9 a nm²", "abbreviations": {"Cp": "cyclopentadienyl, C5H5"}, "face": "Rh(211)", "about": "Part of a network of reactions for the thermal atomic layer deposition of Rh on itself. The slab was cut from the crystal at rev-vdW-DF2's lattice (a = 3.811 Å), and is 8.4 Å thick, with its lowest 50% of atoms held. It has (111) terraces three atoms wide, between (100) steps. In rev-vdW-DF2's tests of this slab with Cl, CO and an adatom, a finer k-mesh than the energies' moved an energy of adsorption by up to 0.02 eV (1.3%), a wider cell (where the site was the same) by 0.006 eV (0.4%), and more held layers by 0.03 eV (1.7%), where the percentages are of those energies' mean size. The clean slab has no moment in rev-vdW-DF2, but r²SCAN+rVV10 has a magnetic state that is 2 meV an atom lower, which isn't used.", "method": "Plane-wave PAW DFT in our DFT code. rev-vdW-DF2 made the structures and vibrations, from starts that learned potentials proposed, and r²SCAN+rVV10, optB88-vdW and RPBE are single points on those structures. optB88-vdW is close kin to rev-vdW-DF2, so their agreement shows little. RPBE has no dispersion, so it binds large fragments too weakly, to the slab and to each other. A star marks what is adsorbed. Energies are electronic, with no zero-point energy unless they say so. PET-MAD ran with D3 dispersion. The slab is Rh120, with its lowest 60 atoms held, in a cell of 1.78 nm² by 25 Å, with a dipole correction. Its k-mesh is 2×2 shifted for structures and 2×2 shifted for energies, which are extrapolated from a Gaussian smearing of 0.2 eV. Each energy had a search for lower electronic states. rev-vdW-DF2's also tested for a magnet, and the other methods have spin only where it found one. In a bond or a structure the slab's atoms are marked (s) and the layer's (l), and z is from the slab's highest atom under the layer alone. Atoms count as bonded within 1.22 times the sum of their covalent radii plus 0.1 Å, and hollows of different stacking aren't told apart. Wavenumbers are with the slab held still, so by the reduced mass the stretch of a bond to one of its atoms is too low, by up to about half where that atom is much the lighter. The layer is held still too, so the stretch of a heavy atom's bond to one of its light atoms can be several times too low. The layer's copies are spectators, and whatever the equation names is added to them. Every structure has that same count, which stay whole on the slab but are arranged anew, and its energy is taken against the layer alone, as its own search arranged it, which needn't be the lowest way. What is added can squeeze the spectators into the rest of a small cell, which can cost more than on a wide face at this coverage. Only a metal atom that is added, bare or in a complex, may bond to spectators, and not if one of its ligands is their like. Any other bond to one counts as another species, and so as another step. Whether such a layer would form, or last at a process's temperature, isn't tested here. Each reactant and product is at its lowest found, in a cell of its own with the whole layer. But RhCp(CO)2* was sought by landing the free molecule, so a lower form may lie behind a barrier. A path may pass through such a form, and the values still count from the given one.", "the_layer_alone_in_rev-vdW-DF2": {"copies_by_their_bonds": {"O to 3 Rh": 13, "O to 2 Rh": 1}}, "search": "The learned potential PET-MAD began 18 scans and 40 guesses with the bonds half made, tried tops in 160 further arrangements of the spectators, and refined the lowest. A further search put DFT's top on the clean face among the spectators. DFT tried only the lowest few paths, and a lower one may exist. Moves between sites, of the spectators too, are taken to be faster than the step.", "known_errors": ["Against 15 barriers of small molecules on Ru, Rh, Ir and NiAl, derived from measurements (three are those of functionals that match molecular beams, one of them RPBE), the mean absolute error was 0.41 eV (46% of the mean size) in rev-vdW-DF2, 0.50 (55%) in r²SCAN+rVV10, 0.35 (39%) in optB88-vdW and 0.16 (18%) in RPBE. On average rev-vdW-DF2 put the 7 from the gas 0.56 eV (77%) too low, the 5 splittings on the surface 0.29 eV (31%) too low and the 3 recombinations 0.28 eV (22%) too high. In rev-vdW-DF2, 29 differences between them of over 0.2 eV (0.87 on average) were 58% off, and 86% had the right sign. So rev-vdW-DF2 missed our pass mark (0.2 eV and 25%, with differences under 50% off and 85% right in sign). RPBE met it. Trends between faces are barely tested. No measured case had a halogen, a precursor or a large ligand, or was on Mo or a silicide.", "In all 26 whole reactions that were checked against tabulated enthalpies (of metal halides, carbonyls and RuO₄), all four methods put the way from the gaseous precursor to the film too far uphill, by a mean 1.6 to 1.9 eV a molecule (47% to 57% of the mean size). Their spread doesn't show this error, and how it's shared among the steps is unknown.", "That check is of clean faces. Among spectators only two values were checked, water's binding among O on Ru and CO's barrier to burning among O on Rh (with 0.44 of a layer, against the measured 0.5), and the mean absolute error was 0.18 eV (20% of the mean size) in rev-vdW-DF2, 0.33 (37%) in r²SCAN+rVV10, 0.18 (21%) in optB88-vdW and 0.27 (30%) in RPBE. These are too few for a pass.", "A lower arrangement may exist. A fragment that is no step's reactant has seldom had such a start.", "Of 161 random states and tops on covered faces, a search twice as long from another seed found one lower by over 0.1 eV for 29 (18%), by 1.12 eV at most, and only a higher one for 25. It found one for 1 of the 2 that had none.", "In 14 random cases with no spin in the narrower cells, VASP's r²SCAN+rVV10 gave the saddles' heights over their two ends within 0.008 eV of this program's on average (1.0% of their mean size), and 0.04 eV at worst."], "outcome": "The top is a saddle that was converged on DFT's forces, with a negative curvature along its mode. DFT relaxations from its two sides gave the structures before and after it. Those could stop at 0.05 eV/Å, so either may be a shelf and no true minimum.", "top_above_the_reactants_eV": {"covered": {"rev-vdW-DF2": 1.41, "r²SCAN+rVV10": 1.85, "optB88-vdW": 1.43, "RPBE": 1.32, "range": "0.53 eV, 35% of their mean size (0.44 eV without RPBE)"}, "clean": {"rev-vdW-DF2": 1.56, "r²SCAN+rVV10": 1.59, "optB88-vdW": 1.59, "RPBE": 2.01}}, "rise_of_the_top_from_the_clean_face_eV": {"rev-vdW-DF2": 3.4, "r²SCAN+rVV10": 3.62, "optB88-vdW": 3.3, "RPBE": 3.37, "range": "0.32 eV, 9% of their mean size (0.32 eV without RPBE)", "signs": "agree"}, "rates": {"about": "By transition-state theory, at kT/h over the highest in free energy of the top and the two sides, with no tunnelling, diffusion or count of equivalent paths. Where two fragments meet, a constant is per site, and is to be multiplied by both coverages. The adsorbate's atoms vibrate harmonically on a rigid slab, with imaginary modes and those under 50 cm⁻¹ raised to that, which understates the entropy of what is loosely bound. They leave out the layer's own vibrations and the entropy of its arrangements. The products apart have no energy here, so no rise to them is counted.", "°C": [200, 300, 400], "forward": {"rev-vdW-DF2_zero_point_change_to_the_top_eV": -0.01, "rev-vdW-DF2_prefactor_over_the_top_at_300_°C_per_s": "1.0e+13", "log10_rate_constant_per_s": {"rev-vdW-DF2": [-2.0, 0.6, 2.5], "r²SCAN+rVV10": [-6.7, -3.2, -0.7], "optB88-vdW": [-2.2, 0.5, 2.4], "RPBE": [-1.0, 1.5, 3.3], "range": [5.7, 4.7, 4.0], "range_without_RPBE": [4.7, 3.8, 3.2]}}}, "in_rev-vdW-DF2": {"apart": {"RhCp(CO)2*": "Rh to 5 Rh; C to 1 Rh (×7)", "O*": "O to 3 Rh"}, "along_the_path": {"before": {"eV_against_the_top_on_the_structures_mesh": -0.76, "parting_Rh1–C12_Å": 1.98, "forming_C12–O16_Å": 2.69, "bonded": "Rh to 5 Rh; C to 1 Rh (×4); O to 3 Rh"}, "top": {"eV_against_the_top_on_the_structures_mesh": 0.0, "parting_Rh1–C12_Å": 2.1, "forming_C12–O16_Å": 1.64, "bonded": "Rh to 5 Rh; C to 1 Rh (×4); O to 3 Rh"}, "after": {"eV_against_the_top_on_the_structures_mesh": -1.54, "parting_Rh1–C12_Å": 4.44, "forming_C12–O16_Å": 1.17, "bonded": "Rh to 5 Rh; C to 1 Rh (×3)"}}, "at_the_top": {"bonds_to_the_slab_Å": {"Rh1–Rh(s)": [2.62, 2.62, 2.63, 2.73, 2.76], "C8–Rh(s)": [2.15], "C10–Rh(s)": [2.23], "C12–Rh(s)": [2.09], "C14–Rh(s)": [2.04], "O16–Rh(s)": [2.08, 2.1, 2.18]}, "own_bonds_Å": {"Rh1–C2": 2.17, "C2–C4": 1.45, "C4–C6": 1.38, "C6–C8": 1.45, "C2–C10": 1.47, "C8–C10": 1.47, "Rh1–C12": 2.1, "C12–O13": 1.19, "Rh1–C14": 1.98, "C14–O15": 1.17, "C12–O16": 1.64}, "bader_charge_e": -0.62, "bader_charges_e": {"Rh1": 0.29, "C2": -0.1, "C4": -0.03, "C6": -0.03, "C8": -0.09, "C10": -0.09, "C12": 1.04, "O13": -1.06, "C14": 0.86, "O15": -1.06, "O16": -0.79}, "work_function_eV": {"the_layer_alone": 5.82, "with_it": 5.89}, "wavenumbers_cm-1": "405i 74 95 105 106 121 132 163 170 178 195 226 251 303 315 322 336 364 414 423 436 570 572 612 723 767 788 809 852 899 912 948 976 1026 1036 1091 1228 1268 1293 1367 1428 1707 1842 2999 3031 3072 3115 3148", "to_the_nearest_spectators_Å": ["H9–O(l) 2.25", "H5–O(l) 2.34", "H7–O(l) 2.75"], "structure_Å": "Rh1 0.00 0.00 0.60; C2 -0.66 1.27 2.23; H3 -0.41 0.46 2.94; C4 0.08 2.51 2.19; H5 1.14 2.60 2.38; C6 -0.78 3.56 1.92; H7 -0.50 4.61 1.85; C8 -2.14 3.05 1.81; H9 -2.96 3.59 2.30; C10 -2.07 1.59 1.96; H11 -2.87 1.05 2.46; C12 -0.04 -2.04 1.07; O13 0.17 -2.41 2.18; C14 1.90 0.18 1.15; O15 2.49 0.23 2.16; O16 0.87 -2.72 -0.12; Rh(s) 0.25 -1.49 -1.71; Rh(s) -0.29 1.16 -1.73; Rh(s) 2.16 0.27 -0.87; Rh(s) -2.41 0.81 -0.10; Rh(s) -1.81 -1.94 -0.04; Rh(s) -2.89 3.35 -0.18; Rh(s) 0.78 -4.16 -1.75; Rh(s) 2.76 -2.40 -0.93; O(l) -4.29 4.45 0.70; O(l) 2.69 3.13 0.70; O(l) -0.28 6.61 -0.02"}}, "notes": ["Some of the clean face's values are from a cell of another width."], "doubts": ["Some of these results are doubtful; see the notes after them."], "notes_on_the_results": {"doubts": ["RhCp(CO)2* has a ring that lies on the surface, and holds its Rh by only one carbon, so it's well on the way to splitting.", "RhCp(CO)2* on the clean face is 0.55 eV higher in rev-vdW-DF2 in the lowest pose found with no bond past the usual limit.", "On PET-MAD 20 of 112 starts of RhCp(CO)2* on the clean face broke up, so it may split as it lands. Its state is only the lowest that stayed whole.", "On the clean face, past the top the new bond has formed, but the products are still joined. DFT didn't follow the rest of the way, so the barrier may be too low."]}, "run_times": ["a search for a fragment's layers with the learned potential PET-MAD (160 atoms): 5,590 s on 16 vCPUs (Intel Xeon).", "anneals by molecular dynamics, and relaxations with a learned potential, and not DFT (134 atoms): 45 s on one shared H100.", "relaxations with a learned potential, and not DFT (134 atoms): 1 s on one shared H100.", "rev-vdW-DF2 relaxation of a slab in our DFT code, 5 runs (134 atoms): 206 to 1,100 s each on 16 vCPUs (AMD EPYC, Intel Xeon).", "rev-vdW-DF2 single point on a slab in our DFT code, with a search for lower electronic states, 4 runs (134 to 150 atoms): 62 to 1,194 s each on 16 vCPUs (AMD EPYC, Intel Xeon).", "a search for a fragment's poses with the learned potential PET-MAD (135 atoms): 2,460 s on 16 vCPUs (AMD EPYC).", "a search for a step's saddles with the learned potential PET-MAD, 3 runs (136 to 150 atoms): 830 to 4,498 s each on 16 vCPUs (AMD EPYC, Intel Xeon).", "a search for a fragment's poses among spectators with the learned potential PET-MAD (149 atoms): 2,529 s on 16 vCPUs (Intel Xeon).", "rev-vdW-DF2 search for a saddle and its ends in our DFT code, with the learned potential PET-MAD choosing the steps (150 atoms): 5,540 s on 16 vCPUs (Intel Xeon).", "r²SCAN+rVV10 single point on a slab in our DFT code, with a search for lower electronic states, 2 runs (134 to 150 atoms): 329 to 736 s each on 16 vCPUs (AMD EPYC, Intel Xeon).", "optB88-vdW single point on a slab in our DFT code, with a search for lower electronic states, 2 runs (134 to 150 atoms): 86 to 95 s each on 16 vCPUs (AMD EPYC).", "RPBE single point on a slab in our DFT code, with a search for lower electronic states, 2 runs (134 to 150 atoms): 96 to 334 s each on 16 vCPUs (AMD EPYC, Intel Xeon).", "rev-vdW-DF2 force constants of an adsorbate by finite differences in our DFT code, 3 runs (150 atoms): 1,758 to 2,929 s each on 16 vCPUs (AMD EPYC, Intel Xeon)."]}